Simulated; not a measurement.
{"formula": "NaV(HPO4)2", "space_group": "C2/c", "property": "magnetic ground state among collinear orders", "method": {"name": "r²SCAN+U (U = 1 eV on V)", "program": "dft", "known_error": "On oxides and halides with a U in our tests, it told rightly whether a magnet has a net moment or is an antiferromagnet in 158 of 184, missed measured ordered moments by 0.3 μB on average, and gave an order to 10 of 11 that really have none. Its competing phases and elements may have used any of our builds. Put on one zero, their energies agreed within 0.13 meV per atom in nine of ten, but about one magnetic run in fifty ended in another state."}, "notes": ["The moments are spins alone, and a site's is that within a sphere whose radius is about 0.4 of its atom's shortest bond.", "In our tests on oxides, the gap in r²SCAN with a U missed measured ones by 0.5 eV on average, and was about as often too wide as too narrow."], "caution": "Some of these results are doubtful; see the notes after them.", "values": {"magnetic_order": "antiferromagnetic", "kind_of_order_is_decided_in_this_method": true, "net_moment_μB_per_formula_unit": 0.0, "site_moments_μB": {"V": [1.55, -1.55]}, "list_of_orders": [{"order": "the ground state's order (spins opposed in none of the V–V pairs at 5.16 Å and all at 5.26 Å)", "energy_meV_per_magnetic_atom": -1.8}, {"order": "spins opposed in half of the V–V pairs at 5.16 Å and all at 5.26 Å", "energy_meV_per_magnetic_atom": -1.6}, {"order": "spins opposed in all of the V–V pairs at 5.16 Å and all at 5.26 Å", "energy_meV_per_magnetic_atom": -1.4}, {"order": "spins opposed in half of the V–V pairs at 5.16 Å and half at 5.26 Å", "energy_meV_per_magnetic_atom": -1.3}, {"order": "parallel spins", "energy_meV_per_magnetic_atom": 0}]}, "structure": {"cell": {"a": 7.909, "b": 9.804, "c": 8.562, "beta": 107.93}, "sites": [["Na", "4c", 0.25, 0.25, 0], ["V", "4e", 0, 0.1465, 0.25], ["H", "8f", 0.1889, 0.4824, 0.5514], ["P", "8f", 0.2209, 0.0993, 0.6428], ["O", "8f", 0.0606, 0.1475, 0.5049], ["O", "8f", 0.1467, 0.4811, 0.4293], ["O", "8f", 0.1752, 0.0008, 0.7637], ["O", "8f", 0.1815, 0.2829, 0.2491]], "relaxed_in": "r²SCAN+U (U = 1 eV on V)", "starting_structure": "a calculated one from the Open Quantum Materials Database"}, "ground_state": {"method": "r²SCAN+U", "program": "dft", "energy_above_hull_meV_per_atom": 3}, "notes_on_the_results": {"notes": ["By their coarse meshes of k-points, the list's energies can be several meV off.", "Spins are parallel out to 5.16 Å, and opposed in all of the V–V pairs at 5.26 Å and in all at 6.30 Å. The spins form alternating (100) layers, 3.8 Å apart.", "This is the lowest state found from 11 collinear starts. The list's distances and energies, per V, are from rougher runs with fewer k-points, on the structure relaxed from parallel spins. With the full k-points, and relaxed only where that promised a gain, this state lies 1.8 meV per V below parallel spins. Relaxing this order promised next to no gain, so its structure is the one to which the parallel start relaxed. The list leaves out further states, from −1.1 up.", "The electrons with a U may settle in several states, and this is the lowest that a search found in this cell."]}}